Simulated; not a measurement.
{"formula": "FeZn15", "space_group": "P-6m2", "property": "Bader charges", "method": {"name": "r²SCAN, with Bader's analysis of the density", "program": "our DFT code", "known_error": "In our tests on over 100 crystals, our DFT code's and VASP's mean charges of an element differed by 0.01 e in the median, and by about 0.3 e at most, in perchlorates, where our DFT code's match a calculation with all the electrons."}, "notes": ["Sites are numbered by element in the order of the structure's list, and are given only where an element's atoms differ by 0.05 e or more.", "A Bader charge is not an oxidation state: in a salt it's usually smaller, and in an alloy it also counts how the atoms share the space.", "Our own script averages the atoms' charges, and gives any maximum of the density on a bond between two like atoms of a non-metal or metalloid to those atoms.", "Electrons between the atoms, as in an electride, count as an atom's unless the density has a maximum there.", "The remaining notes are on the crystal's structure and ground state.", "r²SCAN puts the magnetic metals Cr, Fe and Co too low in energy beside many of their compounds, so one that has been made can seem unstable, most of all where that element is among its competing phases.", "r²SCAN can give a metal moments that are too large, or that the real one lacks, and can choose the wrong order."], "values": {"mean_charges_e": {"Fe": 0.11, "Zn": -0.01}, "charges_of_unlike_sites_e": {"Zn1": -0.01, "Zn2": 0.03, "Zn3": -0.01, "Zn4": -0.02, "Zn5": -0.01}, "mean_basin_volumes_Å3": {"Fe": 13.3, "Zn": 13.9}}, "structure": {"cell": {"a": 5.451, "c": 8.604}, "sites": [["Fe", "1a", 0, 0, 0], ["Zn", "1b", 0, 0, 0.5], ["Zn", "2h", "1/3", "2/3", 0.2534], ["Zn", "3j", 0.4994, 0.5006, 0], ["Zn", "3k", 0.5014, 0.4986, 0.5], ["Zn", "6n", 0.8361, 0.1639, 0.2467]], "relaxed_in": "r²SCAN", "starting_structure": "a calculated one from the Alexandria database"}, "ground_state": {"method": "r²SCAN", "program": "our DFT code", "energy_above_hull_meV_per_atom": 20, "magnetic_order": "antiferromagnetic"}, "run_times": {"this_property": ["Our DFT code, r²SCAN single point with Bader charges (32 atoms, 576 k-points, spin-polarised): 3.0 min on 16 vCPUs (AMD EPYC)."]}}